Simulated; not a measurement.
{"formula": "Ca2Pd3AuIn2", "space_group": "P3m1", "property": "core-level shift in X-ray photoemission", "of": {"line": "Ca 2p", "reference": "calcium, in space group 225"}, "method": {"name": "r²SCAN without spin–orbit coupling, with a core electron lifted to the Fermi level on one atom in a supercell of 32 atoms, and the valence electrons relaxed (ΔSCF). Our own script subtracts the reference crystal's result", "program": "VASP 6.6.1", "known_error": "In our tests on 43 lines of metals it missed the measured shifts by 0.3 eV on average, and Pd's and Pt's in intermetallics were about 0.6 too high."}, "notes": ["The sites of Ca are numbered as the structure lists them, and a value without a site is the mean over its atoms.", "A positive shift is a higher binding energy than the reference's. The initial-state part is from the level's depth in the ground state, and the screening part is positive where the hole is screened less well than in the reference. Satellites, vibrations and surfaces are left out.", "The level's depth is from the crystal's own cell, and the screening part from two runs of the supercell with the same settings, with the hole and without. There the hole's atom is a species of its own, and the others may have softer PAW files.", "The reference was calculated at its measured structure."], "values": {"binding_energy_from_the_fermi_level_eV": 345.38, "binding_energy_shift_eV": -0.82, "initial_state_part_eV": -1.48, "screening_part_eV": 0.66, "binding_energy_from_the_fermi_level_by_site_eV": {"Ca1": 345.41, "Ca2": 345.35}, "binding_energy_shift_by_site_eV": {"Ca1": -0.79, "Ca2": -0.85}, "initial_state_part_by_site_eV": {"Ca1": -1.48, "Ca2": -1.49}, "screening_part_by_site_eV": {"Ca1": 0.68, "Ca2": 0.64}, "counted_from": "the Fermi level", "reference_counted_from": "the Fermi level"}, "structure": {"cell": {"a": 4.62, "c": 9.059}, "sites": [["Ca", "1a", 0, 0, 0], ["Ca", "1b", "1/3", "2/3", 0.4947], ["Pd", "1a", 0, 0, 0.3274], ["Pd", "1a", 0, 0, 0.6617], ["Pd", "1b", "1/3", "2/3", 0.1679], ["Au", "1b", "1/3", "2/3", 0.8384], ["In", "1c", "2/3", "1/3", 0.2492], ["In", "1c", "2/3", "1/3", 0.7321]], "relaxed_in": "r²SCAN", "starting_structure": "a calculated one from the Open Quantum Materials Database"}, "ground_state": {"method": "r²SCAN", "program": "our DFT code", "energy_above_hull_meV_per_atom": 35, "magnetic_order": "none"}, "run_times": {"this_property": ["VASP, r²SCAN ground state with its core levels, 2 runs: 11 s (1 atom, 17×17×17 k-mesh) and 2.9 min (8 atoms, 576 k-points) on 16 vCPUs.", "VASP, r²SCAN ΔSCF core-level binding energy from a ground state and a core-hole run, 3 runs: from 8.8 min (32 atoms, 48 k-points) to 15 min (27 atoms, 3×3×3 k-mesh) on 16 vCPUs (AMD EPYC), summing to 36 min.", "Together these used 10 vCPU-hours.", "Its runs, timed or not, include those on its reference."]}}